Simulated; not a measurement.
{"formula": "AgMn2Te4", "space_group": "Fd-3m", "property": "electric field gradients and quadrupole couplings", "method": {"name": "r²SCAN+rVV10", "program": "dft", "known_error": "In our tests on 74 crystals, none a known magnet or with a U, 83 quadrupole couplings lay typically 10% from the measured ones, but small ones can be far off, and in four salts with nearly degenerate d orbitals Fe's Mössbauer splittings were mostly 1.6 to 3 times too large."}, "notes": ["The gradients are for atoms at rest. Vzz is the tensor's principal value of largest size. A coupling is the size of eQVzz/h, for the isotope's tabulated quadrupole moment Q (Stone, IAEA, INDC(NDS)-0833, 2021).", "Spin–orbit coupling is left out, which can move the gradients at and beside Te. In our tests it moved some heavy elements' by next to nothing, and Bi's in Bi₂Se₃ by over half.", "The gradients are those of the magnetic state, whose order, uneven filling of the orbitals or slight distortion can give a site a gradient or an asymmetry that the structure's symmetry forbids. Where it makes a site's atoms differ, the largest is given. An NQR line leaves out the hyperfine field of that order, which would split it.", "The remaining notes are on the crystal's structure and ground state.", "r²SCAN+rVV10 can give a metal moments that are too large, or that the real one lacks, and can choose the wrong order."], "caution": "Some of these results are doubtful; see the notes after them.", "structure": {"origin_choice": 2, "cell": {"a": 11.519}, "sites": [["Ag", "8a", 0.125, 0.125, 0.125], ["Mn", "16d", 0.5, 0.5, 0.5], ["Te", "32e", 0.2609, 0.2609, 0.2609]], "relaxed_in": "r²SCAN+rVV10", "starting_structure": "a calculated one, made by putting other elements into a structure from the Materials Project or the Crystallography Open Database and relaxing it with the learned potential PET-OMat"}, "values": {"sites": {"Ag": {"Vzz_1e21_V_per_m2": 0.0}, "Mn": {"Vzz_1e21_V_per_m2": -0.37, "asymmetry": 0.0, "Vzz_axis": "along ⟨111⟩", "isotope": "55Mn", "quadrupole_coupling_size_MHz": 2.92, "highest_NQR_line_MHz": 0.876}, "Te": {"Vzz_1e21_V_per_m2": 2.25, "asymmetry": 0.0}}}, "ground_state": {"method": "r²SCAN+rVV10", "program": "dft", "energy_above_hull_meV_per_atom": 15, "magnetic_order": "ferromagnetic"}, "notes_on_the_results": {"notes": ["At Mn, a coarser mesh of k-points changes the gradient by 11%.", "Among the atoms of Mn, Vzz lies along 4 different directions.", "By Löwdin's projections, Mn's d orbitals hold 5.44 electrons, and dxy + dx²−y² − (dxz + dyz)/2 − dz² is −0.01, with z along the axis of Vzz. These counts move charge from anions to cations, so they compare only between sites with like neighbours, and to about 0.03 electron. A positive imbalance makes Vzz more positive, but uneven p orbitals, which aren't counted, often outweigh it.", "At Te, a coarser mesh of k-points may change the gradient by up to a quarter, or by 0.04 × 10²¹ V/m² where it is small."]}, "run_times": {"this_property": ["r²SCAN+rVV10 single point with electric field gradients, 2 runs (14 atoms, spin-polarised): 31 s (6×6×6 k-mesh) and 37 s (8×8×8 k-mesh) on 16 vCPUs (AMD EPYC).", "r²SCAN+rVV10 single point (14 atoms, 6×6×6 k-mesh, spin-polarised): 33 s on 16 vCPUs (AMD EPYC).", "Together these used 27 vCPU-minutes."]}}